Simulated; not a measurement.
{"formula": "SrCo2F6", "space_group": "P-31m", "property": "lattice thermal conductivity", "of": {"temperature_K": 600}, "method": {"name": "the phonons' Boltzmann equation with three-phonon, four-phonon and isotope scattering but none by spins, and wave-like tunnelling between branches, on forces from r²SCAN+U", "program": "The DFT code, phono3py 4.13 and FourPhonon 1.3, with our own scripts for the force constants", "known_error": "In our tests near 300 K, some in PBEsol, crystals that were too anharmonic for this method or had imaginary modes came out at 0.3 to 4 times the measured value."}, "notes": ["The crystal is taken as perfectly ordered, and any mixing of its elements on one kind of site, as in a solid solution, would usually lower the conductivity, and greatly if their masses differ widely.", "The forces are those of the ferromagnetic state that was calculated, at 0 K. Heat that the spins carry is left out, and so is their scattering of phonons. That scattering would lower the lattice's part, above all where the spins are disordered. In our test at 300 K, MnF₂, MnO and MnTe, and NiO and Fe₂O₃ with a U, came out at 0.7 to 1.4 times their measured conductivities, but Cr₂O₃ at 3.4 times.", "Wavevectors q are in the reciprocal axes of the conventional cell.", "The remaining notes are on the crystal's structure and ground state.", "In our tests on five chlorides and bromides, the gap in r²SCAN with a U was up to 1.5 eV too narrow. We have tested no fluoride, whose gap may be several eV too narrow.", "r²SCAN+U can choose the wrong magnetic order, or give one to a crystal that really has none."], "caution": "Some of these results are doubtful; see the notes after them.", "values": {"conductivity_W_per_m_K": null}, "structure": {"cell": {"a": 5.37, "c": 5.166}, "sites": [["Sr", "1a", 0, 0, 0], ["Co", "2d", "1/3", "2/3", 0.5], ["F", "6k", 0.358, 0, 0.2881]], "relaxed_in": "r²SCAN+U (U = 2.3 eV on Co)", "starting_structure": "a calculated one from the Alexandria database"}, "ground_state": {"method": "r²SCAN+U", "program": "dft", "energy_above_hull_meV_per_atom": 27, "magnetic_order": "ferromagnetic", "kind_of_order_is_decided_in_this_method": false}, "notes_on_the_results": {"notes": ["The conductivity isn't settled, since in displacements as large as thermal motion's at 600 K the cubic forces are 32.5% of the harmonic ones, and we trust force constants of the lattice at rest only up to 30%. The fitted force constants give no imaginary phonon.", "Its phonons' widths are on average 8.1% of their frequencies, where we trust this perturbation theory only up to 8%. The solution itself came to 1.92 W/(m K), as a mean over directions. That and the figures below may be far off, and count as no values. In our tests, crystals that were too anharmonic mostly came out at 0.4 to 0.9 times their measured conductivities, but CuI at 4 times. The force constants were fitted to the forces in 100 randomly displaced supercells, with Born charges found by perturbation theory with PBEsol+U, on the crystal as relaxed in that, with a U of 3.32 eV on Co.", "By direction, the solution came to 2.07 W/(m K) in the plane of a and b, and 1.62 along c.", "The heat capacity is 2.79 MJ/(m³ K). In displacements as large as classical thermal motion's, the cubic forces are 33% of the harmonic ones. The strongest bonds set that figure, which says little of a loosely held atom. Over all the modes, most of which carry little heat, the phonons' widths are on average 8.1% of their frequencies. Four-phonon collisions make 21% of the scattering of those that carry the heat.", "Half of the heat is carried by phonons below 54 cm⁻¹, and nine tenths below 150, in a spectrum that reaches 476. Half is carried by free paths of over 6.9 nm, in modes that hold 1.1% of the heat capacity. Half is carried by phonons that are faster than 2.5 km/s, and half by those that live longer than 2.5 ps. These medians follow whichever modes still carry the heat, so more scattering can raise them.", "By frequency, in steps of 25 cm⁻¹ from zero, the shares of the heat are 16, 30, 22, 10, 7, 4, 2, 2, 2 and 1%, with 4% above 250. By branch, counted from the lowest at each wavevector, the first 6 carry 25, 29, 22, 4, 2 and 4%, and the other 21 together 15%.", "These are the 8 modes with the largest shares of the heat on this mesh of 1,331 wavevectors, each with its number of equivalent wavevectors, its frequency, speed and lifetime, and their joint share: branch 3 at q = (1/11, 0, 0), ×6, 34 cm⁻¹, 5.2 km/s, 12 ps, 5.8%; branch 2 at q = (1/11, 0, 1/11), ×12, 23 cm⁻¹, 3.3 km/s, 13 ps, 4.5%; branch 1 at q = (1/11, 0, 1/11), ×12, 18 cm⁻¹, 2.3 km/s, 25 ps, 4.2%; branch 2 at q = (1/11, 0, 0), ×6, 21 cm⁻¹, 3.2 km/s, 19 ps, 3.7%; branch 3 at q = (1/11, 0, 1/11), ×12, 46 cm⁻¹, 4.9 km/s, 4.1 ps, 3.1%; branch 2 at q = (2/11, 0, 1/11), ×12, 39 cm⁻¹, 3.3 km/s, 6.3 ps, 1.7%; branch 1 at q = (1/11, 0, 0), ×6, 13 cm⁻¹, 2.0 km/s, 21 ps, 1.5%; branch 2 at q = (1/11, 0, 2/11), ×12, 39 cm⁻¹, 3.6 km/s, 4.5 ps, 1.4%. The modes nearest Γ also stand for the longer waves that the mesh misses, so their shares, and those of the lowest frequencies, depend on the mesh. The four-phonon rates are sampled at random, so the lifetime and share of a mode that is scattered mostly that way can be far off.", "It would be 21% higher without four-phonon scattering, the same with one isotope of each element, and the same by relaxation times, which treat every collision as resisting the flow. Tunnelling between modes gives 26% of it, or 0.49 W/(m K), which is left out of the shares of the heat above. Our own correction for the longest sound waves, which phono3py's mesh samples poorly, gives 8% of the conductivity. In grains of 100 nm, whose walls scatter every phonon, it is 1.70 W/(m K), or 89% as much. That includes 0.49 W/(m K) of tunnelling, which was calculated again with the walls' scattering added to the modes' widths. Of the heat in those grains, tunnelling aside, half is carried below 60 cm⁻¹ and nine tenths below 173, and the lowest three branches carry 72%. With tunnelling, the conductivity within such a grain is 1.83 W/(m K) along a, 1.83 along b and 1.45 along c. Tunnelling isn't calculated again for the mean values without four-phonon scattering and with one isotope of each element, but is held at 0.49 W/(m K).", "By the fitted force constants, the lowest optical mode at Γ is 91 cm⁻¹, with 68% of its kinetic energy on F and 32% on Sr; and the lowest mode of the waves that double the cell, at L, is 30 cm⁻¹, moving the atoms mostly perpendicular to c, with 43% of its kinetic energy on Sr, 31% on F and 26% on Co. Under 40 cm⁻¹ the fit can be off by tens of cm⁻¹, and can hide a weak instability. A mode can be low because its atoms are heavy, so these shares needn't show which atom is held most loosely.", "At 600 K its phonons are strongly damped. Heat then also shifts their frequencies, which is left out, and can change the value by a third or more.", "A separate calculation of its harmonic spectrum, by frozen waves, found no imaginary mode at its own wavevectors.", "The remaining notes are on the crystal's structure and ground state.", "The magnetic order is undecided, since the lowest states are too close to rank with confidence."]}, "run_times": {"this_property": ["Drawing of randomly displaced supercells: 1 s on 4 vCPUs (AMD EPYC).", "r²SCAN+U single point, 86 runs (spin-polarised): from 10 s (36 atoms, 2×2×2 k-mesh) to 45 s (45 atoms, 12 k-points) on 16 vCPUs (AMD EPYC), summing to 36 min.", "r²SCAN+U single point, 18 runs (27 atoms, spin-polarised): from 36 s to 60 s (both of those: 12 k-points) on 4 vCPUs (AMD EPYC), summing to 14 min.", "PBEsol+U single point, 5 runs (9 atoms, spin-polarised): from 6 s (81 k-points) to 13 s (7×7×7 k-mesh) on 4 vCPUs (AMD EPYC), summing to 43 s.", "PBEsol+U search for the lowest filling of the orbitals, 2 runs (9 atoms, 3×3×3 k-mesh, spin-polarised, light settings): 4 to 12 s each on 4 vCPUs (AMD EPYC).", "PBEsol+U relaxation (9 atoms, 81 k-points, spin-polarised, 6 steps): 13 s on 4 vCPUs (AMD EPYC).", "PBEsol+U single point with band energies, 2 runs (9 atoms, 7×7×7 k-mesh, spin-polarised): 13 s (bands at 3 k-points) and 22 s (bands at 66 k-points) on 4 vCPUs (AMD EPYC).", "PBEsol+U DFPT permittivity and Born charges with their ground state (9 atoms, 81 k-points, spin-polarised): 98 s on 4 vCPUs (AMD EPYC).", "phono3py and FourPhonon, phonon Boltzmann transport with three-phonon scattering and randomly sampled four-phonon processes, after a fit of force constants to given forces (9 atoms, 1,331 three-phonon q-points): 3.5 min on 16 vCPUs (AMD EPYC).", "Together these used 12 vCPU-hours."]}}